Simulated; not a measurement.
{"formula": "NaMoSiO5", "space_group": "C2/c", "property": "orbital make-up of the electronic states", "method": {"name": "r²SCAN+U (U = 2.7 eV on Mo), with Löwdin's projections of the states", "program": "our DFT code", "known_error": "In our tests on eleven compounds of Cr to Ni, VASP's U, which acts on other orbitals than our DFT code's, gave the d states 1 to 9 points more of the valence edge, in one made the lowest empty state another band's, and moved the d states' centre up by up to 0.4 eV and the anion's p down by up to 0.6 in the five where those were compared, while another choice of orbitals often changes a share by 10 to 60% of itself."}, "notes": ["Our DFT code projects the states on free atoms' orbitals, made orthogonal by Löwdin's method, and our own script averages over energy, so counts and shares are approximate.", "A shell's centre is the mean energy of the middle 80% of its filled states, over all its element's atoms, and its marks are the means around their 10% and 90% points. Its count includes its share of the bonds, so a formally empty shell has one too.", "What a shell has below the lowest energy that is counted, as in the 2s bands of N, O and F, is left out, so its count can be short.", "Energies are from the valence-band top, and states are counted down to −12 eV. A shell may have gaps between its marks, so its centre is a mean and needn't be a level. Weight in a distant band can pull a mark far out, and the centre too.", "The U lowers the filled states of the shell that it acts on and raises the empty ones, so these figures depend on its size.", "The shares of the highest filled and the lowest empty state are means over any states that are degenerate with them. Those within 0.3 eV can differ, since a flatter band nearby can outweigh that state.", "The rest of the states lies in shells that aren't named, such as most elements' outer s, or in no orbital, as between the atoms. Most metals' empty p shells aren't projected on, so their neighbours' counts and shares take in part of that weight.", "The remaining notes are on the crystal's structure and ground state.", "The gap in r²SCAN+U may be too narrow, but a U on Mo or W can also open a gap in a crystal that is really a metal.", "r²SCAN+U can choose the wrong magnetic order, or give one to a crystal that really has none.", "A U can give moments to a compound with one d electron that really has none, as it does the metal SrVO₃, and VO₂, whose ions really pair."], "caution": "The crystal's structure or ground state is in some doubt; see the notes after the results.", "values": {"filled_shells": {"Mo 4d": {"electrons_per_atom": 3.4, "centre_eV": -5.17, "lower_mark_eV": -7.7, "upper_mark_eV": -0.9}, "Si 3p": {"electrons_per_atom": 0.9, "centre_eV": -5.63, "lower_mark_eV": -7.1, "upper_mark_eV": -3.2}, "O 2p": {"electrons_per_atom": 5.0, "centre_eV": -4.14, "lower_mark_eV": -7.0, "upper_mark_eV": -2.2}}, "shares_within_0.3_eV_of_the_valence_band_top_percent": {"Mo 4d": 48, "O 2p": 47, "Si 3p": 1, "the rest": 4}, "shares_within_0.3_eV_of_the_conduction_band_bottom_percent": {"Mo 4d": 70, "O 2p": 24, "Si 3p": 2, "the rest": 3}, "shares_of_the_highest_filled_state_percent": {"O 2p": 50, "Mo 4d": 46, "the rest": 3}, "shares_of_the_lowest_empty_state_percent": {"Mo 4d": 74, "O 2p": 18, "Si 3p": 5, "the rest": 3}, "other_spins_edge_below_the_valence_band_top_eV": 1.82, "other_spins_edge_above_the_conduction_band_bottom_eV": 0.74, "top_and_bottom_have_opposite_spins": false}, "structure": {"cell": {"a": 6.674, "b": 8.674, "c": 7.257, "beta": 114.84}, "sites": [["Na", "4e", 0, 0.331, 0.25], ["Mo", "4a", 0, 0, 0], ["Si", "4e", 0, 0.6836, 0.25], ["O", "4e", 0, 0.0654, 0.25], ["O", "8f", 0.0967, 0.2098, 0.6201], ["O", "8f", 0.1906, 0.432, 0.9006]], "relaxed_in": "r²SCAN+U (U = 2.7 eV on Mo)", "starting_structure": "a calculated one from the Alexandria database"}, "ground_state": {"method": "r²SCAN+U", "program": "our DFT code", "energy_above_hull_meV_per_atom": 44, "magnetic_order": "ferromagnetic"}, "notes_on_the_results": {"notes": ["The remaining notes are on the crystal's structure and ground state.", "The electrons with a U may settle in several states, and this is the lowest that a search found in this cell."]}, "run_times": {"this_property": ["Our DFT code, r²SCAN+U single point with density of states (16 atoms, 180 k-points, 1,089-point k-mesh for the density of states, spin-polarised): 68 s on 16 vCPUs (Intel Xeon)."]}}